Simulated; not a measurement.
{"formula": "AgScTe2", "space_group": "R3m", "property": "dielectric response", "method": {"name": "r²SCAN perturbation theory for the field, and r²SCAN+rVV10 finite displacements for the vibrations, at 0 K", "program": "dft", "known_error": "In our tests against measurements, in r²SCAN, electronic permittivities over 5, in transition metals' compounds, were typically 16% too high (12 crystals), and static ones under 20 in those compounds were 13% off (10, mostly measured at room temperature)."}, "notes": ["In our tests on crystals that have gaps under 1.5 eV and no Pb or Bi, the electronic permittivity was up to 40% off.", "The indices and the reflectance, at normal incidence, hold well below the gap and above the vibrations, and the polarisability is by Clausius and Mossotti's relation. A single permittivity is a mean over directions, and the single index and the reflectance follow from the mean electronic permittivity. The principal indices are listed lowest first, and the birefringence is their spread.", "Tensors have x along a and y in the plane of a and b, and a Born tensor is that of the atom at its site's listed position, with a row for each direction of the field. An element's sites are numbered in the structure's order.", "The listed frequencies are harmonic, at Γ and transverse, with each degenerate set given once. Stability away from Γ wasn't calculated.", "The static permittivity is for a cell that keeps its shape, so it leaves out any part from a piezoelectric strain.", "The remaining notes are on the crystal's structure and ground state.", "r²SCAN+rVV10 puts Cu's and Ag's filled d levels too high, so such a compound's gap is typically 0.6 to 1.1 eV too narrow, and can close.", "With spin–orbit coupling a gap in r²SCAN+rVV10 is usually too narrow, so it needn't be nearer the real one than the gap without."], "caution": "Some of these results are doubtful; see the notes after them.", "values": {"static_permittivity": 17.7, "electronic_permittivity": 10.7, "ionic_permittivity": 7.0, "refractive_index": 3.27, "principal_refractive_indices": [3.152, 3.331, 3.331], "birefringence": 0.179, "reflectance_below_the_gap": 0.283, "electronic_polarisability_Å3_per_formula_unit": 21.0, "static_permittivity_tensor": [[20.6, 0, 0], [0, 20.6, 0], [0, 0, 11.8]], "electronic_permittivity_tensor": [[11.1, 0, 0], [0, 11.1, 0], [0, 0, 9.93]], "born_charges_e": [{"site": "Ag", "mean": 1.16, "tensor": [[1.08, 0, 0], [0, 1.08, 0], [0, 0, 1.3]]}, {"site": "Sc", "mean": 3.82, "tensor": [[4.57, 0, 0], [0, 4.57, 0], [0, 0, 2.32]]}, {"site": "Te1", "mean": -2.63, "tensor": [[-3.04, 0, 0], [0, -3.04, 0], [0, 0, -1.81]]}, {"site": "Te2", "mean": -2.35, "tensor": [[-2.61, 0, 0], [0, -2.61, 0], [0, 0, -1.81]]}], "infrared_active_frequencies_cm-1": [56, 110, 119, 159, 168, 246], "permittivity_that_each_adds": [0.01, 0.5, 0.21, 0.04, 5.87, 0.37], "other_optical_frequencies_cm-1": [], "highest_polar_longitudinal_frequency_cm-1": 259}, "structure": {"cell": {"a": 4.229, "c": 22.278}, "sites": [["Ag", "3a", 0, 0, 0], ["Sc", "3a", 0, 0, 0.1425], ["Te", "3a", 0, 0, 0.3983], ["Te", "3a", 0, 0, 0.879]], "relaxed_in": "r²SCAN+rVV10", "starting_structure": "a calculated one from the Open Quantum Materials Database"}, "ground_state": {"method": "r²SCAN+rVV10", "program": "dft", "energy_above_hull_meV_per_atom": 21, "magnetic_order": "none"}, "notes_on_the_results": {"notes": ["The least direct gap is only 1.20 eV in r²SCAN+rVV10, whose gaps are usually too narrow, so the electronic permittivity and the figures that grow with it may be too large. In our tests r²SCAN's ε∞ was 7% above measurement in GaAs, but 29% in Cu₂O, whose band edge has d states.", "Of the 7.00 that the ions add to the mean permittivity, 5.87 comes from the vibration at 168 cm⁻¹ (kinetic energy 82% Sc and 18% Te). The lowest vibration that adds 0.1 or more is at 110 cm⁻¹ (79% Te and 21% Ag), and adds 0.50. The polar vibrations' mean frequency, weighted by what each adds and taken over inverse squares, is 160 cm⁻¹.", "The lowest optical vibration's kinetic energy is 53% Ag and 40% Te, and the highest one's 85% Sc and 15% Te.", "Spin–orbit coupling more than halves the gap in r²SCAN+rVV10, so these values, which leave it out, may be far off.", "The remaining notes are on the crystal's structure and ground state.", "Another structure of this formula, one built by analogy with a form of AgScSe₂, in space group P-3m1, lies 17 meV per atom below the crystal."]}, "run_times": {"this_property": ["r²SCAN+rVV10 finite-difference Γ-point phonons with their ground state (4 atoms, 242 k-points): 17 s on 16 vCPUs (AMD EPYC).", "r²SCAN DFPT permittivity and Born charges with their ground state (4 atoms, 242 k-points, 512-point k-mesh for the density and further k-points of its own for the field's response): 3.1 min on 4 vCPUs (Intel Xeon).", "Together these used 17 vCPU-minutes."]}}